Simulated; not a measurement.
{"formula": "Er2Fe12P7", "space_group": "Pm", "property": "orbital make-up of the electronic states", "method": {"name": "r²SCAN, with Löwdin's projections of the states", "program": "our DFT code", "known_error": "In our tests on 61 crystals, our DFT code and VASP agreed within 0.05 eV on a centre and 1 point on a share nine times in ten, but another choice of orbitals often changes a share by 10 to 60% of itself, and typically moves a centre by 0.1 eV, or by 0.3 for an early metal's d and 0.7 for a metal's p."}, "notes": ["Our DFT code projects the states on free atoms' orbitals, made orthogonal by Löwdin's method, and our own script averages over energy, so counts and shares are approximate.", "A shell's centre is the mean energy of the middle 80% of its filled states, over all its element's atoms, and its marks are the means around their 10% and 90% points. Its count includes its share of the bonds, so a formally empty shell has one too.", "Energies are from the Fermi level, and states are counted down to −12 eV, or −17 for Er 5d and P 3p. A shell may have gaps between its marks, so its centre is a mean and needn't be a level. Weight in a distant band can pull a mark far out, and the centre too.", "Densities of states are of both spins, and are converged to about 5%, except beside narrow peaks and in dips. Those at the Fermi level are averaged over about 0.1 eV, so beside a steep edge they take in its tail.", "The rest of the states lies in shells that aren't named, such as most elements' outer s, or in no orbital, as between the atoms. Most metals' empty p shells aren't projected on, so their neighbours' counts and shares take in part of that weight.", "The d shell of Er is wide enough to take in part of the neighbours' states, so its weight in the filled states and at the Fermi level can be too high.", "The remaining notes are on the crystal's structure and ground state.", "Er is calculated as trivalent, with its 4f electrons held in the core, so their moment and levels are left out. Its PAW file is pslibrary's, regenerated with an added f projector that was set by agreement with VASP.", "r²SCAN puts the magnetic metals Cr, Fe and Co too low in energy beside many of their compounds, so one that has been made can seem unstable, most of all where that element is among its competing phases.", "r²SCAN can give a metal moments that are too large, or that the real one lacks, and can choose the wrong order."], "caution": "The crystal's structure or ground state is in some doubt; see the notes after the results.", "structure": {"cell": {"a": 9.219, "b": 3.572, "c": 9.259, "beta": 119.3}, "sites": [["Er", "1a", 0, 0, 0], ["Er", "1b", 0.3323, 0.5, 0.6714], ["Fe", "1a", 0.0896, 0, 0.3844], ["Fe", "1a", 0.2938, 0, 0.9075], ["Fe", "1a", 0.3874, 0, 0.215], ["Fe", "1a", 0.6178, 0, 0.7128], ["Fe", "1a", 0.7784, 0, 0.1751], ["Fe", "1a", 0.8217, 0, 0.6101], ["Fe", "1b", 0.0491, 0.5, 0.7663], ["Fe", "1b", 0.2304, 0.5, 0.2852], ["Fe", "1b", 0.5488, 0.5, 0.129], ["Fe", "1b", 0.5774, 0.5, 0.4697], ["Fe", "1b", 0.7075, 0.5, 0.9431], ["Fe", "1b", 0.8972, 0.5, 0.4327], ["P", "1a", 0.0849, 0, 0.6351], ["P", "1a", 0.3749, 0, 0.459], ["P", "1a", 0.5444, 0, 0.9284], ["P", "1a", 0.6687, 0, 0.3379], ["P", "1b", 0.2517, 0.5, 0.0341], ["P", "1b", 0.7955, 0.5, 0.752], ["P", "1b", 0.9414, 0.5, 0.2016]], "relaxed_in": "r²SCAN", "starting_structure": "a calculated one from the Materials Project"}, "values": {"filled_shells": {"Er 5d": {"electrons_per_atom": 2.5, "centre_eV": null, "lower_mark_eV": null, "upper_mark_eV": -0.7}, "Fe 3d": {"electrons_per_atom": 6.8, "centre_eV": -2.79, "lower_mark_eV": -5.3, "upper_mark_eV": -0.7}, "P 3p": {"electrons_per_atom": 3.9, "centre_eV": -5.29, "lower_mark_eV": -7.3, "upper_mark_eV": -2.2}}, "states_at_the_fermi_level_per_eV_per_atom": 0.48, "mean_states_per_eV_per_atom_in_ranges_from_the_fermi_level": {"−1.5 to 0 eV": 0.7, "−0.3 to 0 eV": 0.61, "0 to 0.3 eV": 0.48, "0 to 1.5 eV": 0.76}, "shares_at_the_fermi_level_percent": {"Fe 3d": 80, "P 3p": 8, "Er 5d": 5, "the rest": 7}, "states_at_the_fermi_level_per_eV_per_atom_of_its_element": {"Er 5d": 0.27, "Fe 3d": 0.66, "P 3p": 0.12}}, "ground_state": {"method": "r²SCAN", "program": "our DFT code", "energy_above_hull_meV_per_atom": 27, "magnetic_order_without_4f_moments": "ferrimagnetic", "kind_of_order_is_decided_in_this_method": false}, "notes_on_the_results": {"notes": ["Part of Er 5d lies far down, among the s bands, which pull its lower mark down to −10.3 eV, and can pull its centre too, which comes out at −3.72 eV, so neither is given as a value.", "Within 1.5 eV of the Fermi level the density of states, per eV and atom and averaged over about 0.1 eV, is highest (0.97) at +0.85 eV. Within 1.5 eV of the Fermi level it is lowest (0.42) at +0.10 eV.", "The remaining notes are on the crystal's structure and ground state.", "The crystal's relaxation began in space group P-6 with 21 atoms in the primitive cell, and didn't keep that symmetry.", "The magnetic order is undecided, since the runs disagree on how the lowest states rank.", "A non-collinear magnetic order, of which none was calculated, is likely to be lower."]}, "run_times": {"this_property": ["Our DFT code, r²SCAN single point with density of states (21 atoms, 250 k-points, 1,152-point k-mesh for the density of states, spin-polarised): 9.5 min on 16 vCPUs (AMD EPYC)."]}}